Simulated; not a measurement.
{"formula": "Ti3Pd2Zn3", "space_group": "Immm", "property": "altermagnetism and spin splitting", "method": {"name": "r²SCAN", "program": "dft", "known_error": "Its classing of a given order agreed with a second analysis for all 137 antiferromagnets in our tests, so it is as sure as the calculated order and structure."}, "notes": ["The remaining notes are on the crystal's structure and ground state.", "r²SCAN can give a metal moments that are too large, or that the real one lacks, and can choose the wrong order."], "caution": "The crystal's structure or ground state is in some doubt; see the notes after the results.", "values": {"is_altermagnet": false, "largest_spin_moment_within_a_sphere_μB": 0.83}, "structure": {"cell": {"a": 3.839, "b": 4.001, "c": 15.607}, "sites": [["Ti", "2a", 0, 0, 0], ["Ti", "4j", 0.5, 0, 0.3693], ["Pd", "4i", 0, 0, 0.2473], ["Zn", "2c", 0.5, 0.5, 0], ["Zn", "4j", 0.5, 0, 0.127]], "relaxed_in": "r²SCAN", "starting_structure": "a calculated one from the Alexandria database"}, "ground_state": {"method": "r²SCAN", "program": "dft", "energy_above_hull_meV_per_atom": 46, "magnetic_order": "antiferromagnetic"}, "notes_on_the_results": {"notes": ["In the calculated order, spins are parallel out to 3.84 Å, and opposed in all of the Ti1–Ti1 pairs at 4.00 Å and in all at 5.54 Å. An element's sites are numbered as they come in the structure. The real crystal's pattern can be another.", "It isn't an altermagnet, since a translation takes one spin's atoms to the other's, which makes the two spins' bands the same at every k-point. None of the orders that were searched is one.", "The remaining notes are on the crystal's structure and ground state.", "A non-collinear magnetic order, of which none was calculated, is likely to be lower.", "In its magnetic order, a distortion strains the crystal by up to 0.2%, which is averaged out in the structure that is given."]}}